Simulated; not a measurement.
{"formula": "Ta2Pd3Se8", "space_group": "Pbam", "property": "point defect", "of": {"defect": "interstitial Se"}, "method": {"name": "DD-RSH-CAM supercell at one k-point, with the atoms held where r²SCAN left them after a search in PBEsol, and corrected for its size", "program": "VASP 6.6.1, with our DFT code for the band gap and the permittivities, and pydefect 0.10.1 for the correction"}, "notes": ["Charges from +2 to −2 were calculated, in a supercell of 78 atoms whose images lie 10.7 Å apart. There, at one mean-value k-point, away from Γ, VASP relaxed 17 defect structures with PBEsol, and then, with r²SCAN, the best at each charge that the defect held. A relaxation stops, often at its first step in the second functional, once it is predicted to gain under 4 meV more in the first or 8 meV in the second, and that gain is counted. One that runs out of steps may have up to 50 meV left. The size correction (after Kumagai and Oba) uses a static permittivity of 11.5 to 17.7 by axis.", "This method has missed carriers that trap themselves on low-spin Co in its oxides, so it may miss one on Pd here, and a level near a band edge may in truth be deeper.", "Each charge's spin was chosen at a k-point that splits degenerate levels, and in PBEsol unless another came close there, so a higher one may be the true one. Only its likeliest places were calculated, so a lower one may have been missed. Only the nearest neighbours are listed, so longer bonds may be left out."], "caution": "Some of these results are doubtful; see the notes after them.", "values": {"host_band_gap_eV": 1.25, "stable_charges": null, "transition_levels": [{"charges": "+1/0", "above_valence_band_eV": null, "below_conduction_band_eV": null}]}, "structure": {"cell": {"a": 11.053, "b": 15.456, "c": 3.583}, "sites": [["Pd", "2a", 0, 0, 0], ["Pd", "4g", 0.1406, 0.2782, 0], ["Ta", "4h", 0.2007, 0.8769, 0.5], ["Se", "4g", 0.0322, 0.8434, 0], ["Se", "4g", 0.2223, 0.9996, 0], ["Se", "4h", 0.0679, 0.3759, 0.5], ["Se", "4h", 0.2334, 0.7134, 0.5]], "relaxed_in": "r²SCAN", "starting_structure": "a calculated one from the Materials Project"}, "ground_state": {"method": "r²SCAN", "program": "our DFT code", "energy_above_hull_meV_per_atom": 0, "magnetic_order": "none"}, "notes_on_the_results": {"notes": ["VASP then ran DD-RSH-CAM on four of the defect's structures and on the perfect cell, with the atoms held. Those are the states that were stable in r²SCAN or might become so, and the hybrid hasn't tested any other charge. The valence-band top is the perfect cell's highest level, moved by r²SCAN's step from its k-point to the true top, and the gap of 1.3 eV is DD-RSH-CAM's by our DFT code. These values leave out spin–orbit coupling, which narrows the ground state's gap by 0.02 eV. DD-RSH-CAM's share of exact exchange falls from 100% at short range to 8% at long range, which is the inverse of the crystal's electronic permittivity, and is half way between at 0.4 Å. Where a band edge is made of d levels whose shell isn't full, DD-RSH-CAM's gap can be far too wide: by 1 to 3 eV in the monoxides from MnO to NiO (Liu et al., 2020, J. Phys.: Condens. Matter 32, 015502). In our tests it is 0.7 eV too wide in TiO₂, whose shell is empty, and in LiCoO₂, whose cobalt has no moment, it is 6.5 eV where HSE06 gives 4.2.", "A carrier is widely spread in the hybrid. In so small a cell its exchange with itself and the size correction then make its level too deep, so that isn't settled.", "As the Fermi level rises through the gap, the defect's charge seems to go from +1 to 0. (+1/0) isn't settled, and came out 0.37 eV above the valence-band top and 0.88 eV below the conduction-band bottom. No negative state was found to be stable in the gap (though the crossing (0/−1) lies only 0.45 eV inside the conduction band).", "Counting from the valence-band top, the study from r²SCAN's energies, in HSE06's gap of 1.2 eV, has (+2/+1) at 0.05 eV; (+1/0) at 0.10 eV. That puts (+2/+1) 1.19 eV and (+1/0) 1.13 eV below HSE06's conduction-band bottom.", "At a charge of 0, it has 2 Se at 2.32 to 2.81 Å and 1 Pd at 2.41 Å, and one Se atom has moved 0.9 Å away from it. At a charge of +1, with one unpaired electron, it has 2 Se at 2.33 to 2.80 Å and 1 Pd at 2.40 Å, and one Se atom has moved 0.9 Å away from it.", "At a charge of +1 a carrier has a wide orbital, which in so small a cell gains up to 0.13 eV too much by exchange with itself, so it may be bound that much less.", "The remaining notes are on the crystal's structure and ground state.", "At its size, the gap in r²SCAN is typically 20 to 40% too narrow, by our tests, and can be under half the real one."], "on_the_method": {"known_error": "This sort of defect wasn't checked systematically, but donors' levels deeper than 0.1 eV were 0.4 eV from measured ones on average, and anion vacancies' 0.2 eV."}}, "run_times": {"this_property": ["Our DFT code, r²SCAN DFPT permittivity and Born charges with their ground state (26 atoms, 40 k-points, 144-point k-mesh for the density and further k-points of its own for the field's response): 3.8 min on 16 vCPUs (AMD EPYC).", "Our DFT code, RPA@r²SCAN dielectric matrix at one q-point with its ground state (26 atoms, 3 k-points, 2,554 empty bands, 100 eV screening cutoff): 2.5 min on 16 vCPUs (AMD EPYC).", "Our DFT code, DD-RSH-CAM single point, 2 runs (26 atoms, 24 k-points): 5.9 to 7.0 min each on 32 vCPUs (AMD EPYC).", "Our DFT code, DD-RSH-CAM's screened stand-in single point with band energies (26 atoms, 24 k-points, bands at 5 k-points): 10 min on 32 vCPUs (AMD EPYC).", "Our DFT code, r²SCAN single point (26 atoms, 20 k-points): 28 s on 4 vCPUs (AMD EPYC).", "Our DFT code, HSE06 single point with band energies (26 atoms, 24 k-points, bands at 5 k-points): 6.0 min on 32 vCPUs (AMD EPYC).", "Our DFT code, HSE06 single point (26 atoms, 24 k-points): 4.1 min on 32 vCPUs (AMD EPYC).", "Our DFT code, r²SCAN single point with band energies (26 atoms, 32 k-points, bands at 4 k-points): 44 s on 4 vCPUs (AMD EPYC).", "Our DFT code, r²SCAN DFPT Γ-point phonons, permittivity and Born charges with their ground state (26 atoms, 40 k-points, 144-point k-mesh for the density and further k-points of its own for the field's response): 18 s on one H100 GPU.", "pydefect, finite-size charge corrections, 18 runs: 2 to 4 s each on 4 vCPUs, summing to 42 s.", "Its runs, timed or not, include those on the perfect crystal, and the semilocal search for the defect's structures."]}}